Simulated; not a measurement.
{"formula": "In4GaSn5", "space_group": "Cmmm", "property": "relaxed structure and formation energy", "method": {"name": "r²SCAN", "program": "dft", "known_error": "On alloys and other crystals with few anions or none in our tests, it missed measured formation enthalpies by 0.05 eV per atom and volumes by 1.5% on average. Its competing phases and elements may have used any of our builds. Put on one zero, their energies agreed within 0.13 meV per atom in nine of ten, but about one magnetic run in fifty ended in another state."}, "notes": ["A learned potential took the relaxation's first steps, and DFT finished it. No distortion of lower symmetry was looked for, except any that an order of spins or orbitals brings, so the crystal may be unstable against one.", "The values with spin–orbit coupling rest on a further run, with no atom moved. All the others leave it out.", "The hull is built from a list of measured and predicted phases of these elements, in the same method. Most of those were relaxed by a learned potential and then loosely by DFT, which in a few left the potential's cell as it was.", "The states at the Fermi level are averaged over about 0.1 eV.", "A label such as In1 counts that element's sites, in the structure's order.", "The formation energy is relative to tetragonal In, α-Ga and grey Sn.", "Our list of phases has no other structure of this formula, so none was compared.", "r²SCAN puts grey tin, the reference for Sn, about 0.1 eV per atom too far below white tin, the metal (against the real difference in Mehl et al., arXiv:2010.07168). So a metal's formation energy can be about 0.1 eV too high for each Sn atom, as our fit to measured intermetallics also finds, with a wide scatter. That changes its energy above the hull only where elemental Sn is a competing phase."], "values": {"formation_energy_eV_per_atom": 0.135, "energy_above_hull_meV_per_atom": 135, "cohesive_energy_eV_per_atom": 2.74, "band_gap_eV": 0.0, "states_at_fermi_level_per_eV_per_atom": 0.5, "unenhanced_sommerfeld_coefficient_mJ_per_K2_per_mol_of_atoms": 1.19, "density_g_per_cm3": 7.17, "volume_Å3_per_atom": 26.01, "magnetic_order": "none", "formation_energy_with_spin_orbit_eV_per_atom": 0.139, "band_gap_with_spin_orbit_eV": 0.0, "states_at_fermi_level_with_spin_orbit_per_eV_per_atom": 0.5, "dimensions_of_bonding": 3, "is_polar": false, "nearest_neighbours_Å": {"Ga–Sn": 3.05, "In–Sn": 3.29}, "neighbours": {"In1": "8 Sn at 3.29 to 3.39 Å and 4 In at 3.46 Å [cuboctahedron]", "In2": "8 Sn at 3.29 to 3.34 Å and 4 In at 3.46 Å [cuboctahedron]", "Ga": "8 Sn (4 at 3.05 and 4 at 3.09 Å)", "Sn1": "8 In (4 at 3.30 and 4 at 3.34 Å) and 4 Sn at 3.46 Å [cuboctahedron]", "Sn2": "4 Ga (2 at 3.05 and 2 at 3.09 Å), 4 In (2 at 3.35 and 2 at 3.39 Å) and 4 Sn at 3.46 Å", "Sn3": "8 In (4 at 3.29 and 4 at 3.33 Å) and 4 Sn at 3.46 Å [cuboctahedron]"}, "shortest_distances_of_other_pairs_Å": {"Ga–Ga": 3.46}, "lowest_mixture_of_other_formulas": [{"formula": "Sn", "share_of_atoms": 0.5}, {"formula": "In", "share_of_atoms": 0.4}, {"formula": "Ga", "share_of_atoms": 0.1}], "energy_above_that_mixture_meV_per_atom": 135}, "structure": {"cell": {"a": 4.835, "b": 4.939, "c": 21.788}, "sites": [["In", "4k", 0, 0, 0.1918], ["In", "4k", 0, 0, 0.3968], ["Ga", "2a", 0, 0, 0], ["Sn", "2c", 0.5, 0, 0.5], ["Sn", "4l", 0, 0.5, 0.0855], ["Sn", "4l", 0, 0.5, 0.2945]], "relaxed_in": "r²SCAN", "before_relaxation": {"source": "a calculated one from the Alexandria database", "space_group": "Cmmm", "cell": {"a": 4.57, "b": 5.136, "c": 22.688}, "sites": [["In", "4k", 0, 0, 0.193], ["In", "4k", 0, 0, 0.397], ["Ga", "2a", 0, 0, 0], ["Sn", "2c", 0.5, 0, 0.5], ["Sn", "4l", 0, 0.5, 0.0887], ["Sn", "4l", 0, 0.5, 0.2948]]}}, "notes_on_the_results": {"notes": ["No moments survive from a start with parallel spins."]}, "run_times": {"relaxation_and_ground_state": ["The learned potential PET-MAD, first guess at the structure, which DFT may not use (10 atoms): 8 s on 4 vCPUs (AMD EPYC).", "r²SCAN single point, 3 runs (10 atoms): from 14 s (128 k-points, light settings) to 22 s (128 k-points, spin-polarised, light settings) on 4 vCPUs (AMD EPYC), summing to 52 s.", "r²SCAN relaxation, 2 runs (10 atoms): 15 s (162 k-points, 7 steps) and 37 s (400 k-points, 10 steps) on 16 vCPUs (AMD EPYC).", "r²SCAN single point with band energies (10 atoms, 196 k-points, bands at 170 k-points): 13 s on 16 vCPUs (AMD EPYC).", "r²SCAN single point with density of states (10 atoms, 100 k-points, 800-point k-mesh for the density of states): 13 s on 16 vCPUs (AMD EPYC).", "r²SCAN+SOC single point with density of states (10 atoms, 100 k-points, 800-point k-mesh for the density of states): 41 s on 16 vCPUs (AMD EPYC).", "Together these used 36 vCPU-minutes."]}}